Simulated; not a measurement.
{"formula": "La3InSb", "space_group": "Fmmm", "property": "orbital make-up of the electronic states", "method": {"name": "r²SCAN+rVV10, with Löwdin's projections of the states", "program": "our DFT code", "known_error": "In our tests on 61 crystals, our DFT code and VASP agreed within 0.05 eV on a centre and 1 point on a share nine times in ten, but another choice of orbitals often changes a share by 10 to 60% of itself, and typically moves a centre by 0.1 eV, or by 0.3 for an early metal's d and 0.7 for a metal's p."}, "notes": ["Our DFT code projects the states on free atoms' orbitals, made orthogonal by Löwdin's method, and our own script averages over energy, so counts and shares are approximate.", "A shell's centre is the mean energy of the middle 80% of its filled states, over all its element's atoms, and its marks are the means around their 10% and 90% points. Its count includes its share of the bonds, so a formally empty shell has one too.", "Energies are from the Fermi level, and states are counted down to −12 eV, or −17 for La 5d, In 5s, In 5p, Sb 5s and Sb 5p. A shell may have gaps between its marks, so its centre is a mean and needn't be a level. Weight in a distant band can pull a mark far out, and the centre too.", "Densities of states are of both spins, and are converged to about 5%, except beside narrow peaks and in dips. Those at the Fermi level are averaged over about 0.1 eV, so beside a steep edge they take in its tail.", "The rest of the states lies in shells that aren't named, such as most elements' outer s, or in no orbital, as between the atoms. Most metals' empty p shells aren't projected on, so their neighbours' counts and shares take in part of that weight.", "The d shell of La is wide enough to take in part of the neighbours' states, so its weight in the filled states and at the Fermi level can be too high.", "The f shell of La is empty in the free atom, so its count is mixed in from other states, and its weight in the filled states and at the Fermi level depends much on the projection.", "These states are calculated without spin–orbit coupling, which would split In 5p and Sb 5p.", "The remaining notes are on the crystal's structure and ground state.", "r²SCAN+rVV10 can give a metal moments that are too large, or that the real one lacks, and can choose the wrong order."], "caution": "The crystal's structure or ground state is in some doubt; see the notes after the results.", "structure": {"cell": {"a": 7.654, "b": 9.831, "c": 16.99}, "sites": [["La", "8i", 0, 0, 0.1877], ["La", "16m", 0, 0.1855, 0.4044], ["In", "8g", 0.1878, 0, 0], ["Sb", "8f", 0.25, 0.25, 0.25]], "relaxed_in": "r²SCAN+rVV10", "starting_structure": "a calculated one from the Alexandria database"}, "values": {"filled_shells": {"La 5d": {"electrons_per_atom": 2.2, "centre_eV": -1.77, "lower_mark_eV": null, "upper_mark_eV": -0.3}, "La 4f": {"electrons_per_atom": 0.2, "centre_eV": -1.26, "lower_mark_eV": -3.5, "upper_mark_eV": -0.2}, "In 5s": {"electrons_per_atom": 1.1, "centre_eV": -5.45, "lower_mark_eV": -6.4, "upper_mark_eV": -3.6}, "In 5p": {"electrons_per_atom": 2.2, "centre_eV": -1.45, "lower_mark_eV": -3.7, "upper_mark_eV": -0.5}, "Sb 5s": {"electrons_per_atom": 1.4, "centre_eV": -9.45, "lower_mark_eV": -9.8, "upper_mark_eV": -8.7}, "Sb 5p": {"electrons_per_atom": 3.5, "centre_eV": -2.75, "lower_mark_eV": -3.7, "upper_mark_eV": -1.3}}, "states_at_the_fermi_level_per_eV_per_atom": 0.54, "mean_states_per_eV_per_atom_in_ranges_from_the_fermi_level": {"−1.5 to 0 eV": 0.75, "−0.3 to 0 eV": 0.66, "0 to 0.3 eV": 0.87, "0 to 1.5 eV": 1.53}, "shares_at_the_fermi_level_percent": {"La 5d": 76, "La 4f": 8, "In 5p": 7, "Sb 5p": 2, "In 5s": 1, "the rest": 7}, "states_at_the_fermi_level_per_eV_per_atom_of_its_element": {"La 5d": 0.68, "La 4f": 0.069, "In 5s": 0.015, "In 5p": 0.19, "Sb 5s": 0.008, "Sb 5p": 0.056}}, "ground_state": {"method": "r²SCAN+rVV10", "program": "our DFT code", "energy_above_hull_meV_per_atom": 91, "magnetic_order": "ferromagnetic", "kind_of_order_is_decided_in_this_method": false}, "notes_on_the_results": {"notes": ["Part of La 5d lies far down, among the s bands, which pull its lower mark down to −5.3 eV, so that isn't given as a value.", "Within 1.5 eV of the Fermi level the density of states, per eV and atom and averaged over about 0.1 eV, is highest (3.47) at the upper end of that range. Within 1.5 eV of the Fermi level it is lowest (0.54) at −0.05 eV.", "The remaining notes are on the crystal's structure and ground state.", "The crystal's relaxation began in space group C2/m with 10 atoms in the primitive cell, and ended within 0.03 Å of the higher symmetry of space group Fmmm.", "The magnetic order is undecided, since the lowest states are too close to rank with confidence."]}, "run_times": {"this_property": ["Our DFT code, r²SCAN+rVV10 single point with density of states (10 atoms, 6×6×6 k-mesh, 12×12×12 k-mesh for the density of states, spin-polarised): 5.8 min on 16 vCPUs (Intel Xeon)."]}}